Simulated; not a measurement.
{"formula": "Sr2(CN2)Cl2", "space_group": "C2/m", "property": "point defect", "of": {"defect": "interstitial Cl"}, "method": {"name": "r²SCAN supercell at one k-point, searched from several starting structures in PBEsol, relaxed in VASP, given its energies by single points in our DFT code, corrected for its size, and set against HSE06's band edges", "program": "VASP 6.6.1 for the supercells' structures, with our DFT code for their energies, our DFT code for the band edges and the permittivity, and pydefect 0.10.1 for the correction", "known_error": "This sort of defect wasn't checked systematically, but donors' levels deeper than 0.1 eV were 0.4 eV from measured ones on average, and anion vacancies' 0.6 eV, and localised holes were up to 0.8 eV too deep; formation energies were 0.5 eV off for Schottky and Frenkel pairs, nearly all in halides, and a like calculation of neutral oxygen vacancies was 0.8 eV off. All those tests but the oxygen vacancies' had VASP's energies for the supercells, and not our DFT code's. The cells weren't relaxed again in our DFT code, which would usually change the energies only slightly. A capture's relaxation and emission peak are more sensitive to that."}, "notes": ["Charges from +1 to −1 were calculated, in a supercell of 56 atoms whose images lie 11.2 Å apart. There, at one mean-value k-point, away from Γ, VASP relaxed nine defect structures with PBEsol, and then, with r²SCAN, the best at each charge that the defect held. A relaxation stops, often at its first step in the second functional, once it is predicted to gain under 4 meV more in the first or 8 meV in the second, and that gain is counted. One that runs out of steps may have up to 50 meV left. The size correction (after Kumagai and Oba) uses a static permittivity of 6.3 to 7.9 by axis.", "Only its likeliest places were calculated, so a lower one may have been missed. Only the nearest neighbours are listed, so longer bonds may be left out. HSE06 often makes so wide a gap too narrow, by a few tenths of an eV or, in the widest, by over 2 eV, so levels may lie further from one edge or both than is given, and one just inside the true gap may be missed. The edges' error also passes into the formation energies of charged states, and of those with a shallow or localised carrier.", "The remaining notes are on the crystal's structure and ground state.", "The gap in r²SCAN is typically 20 to 30% too narrow, by our tests."], "caution": "Some of these results are doubtful; see the notes after them.", "values": {"host_band_gap_eV": 5.46, "stable_charges": [0, -1], "further_charges_may_be_stable": true, "transition_levels": [{"charges": "0/-1", "above_valence_band_eV": 1.14, "below_conduction_band_eV": 4.32, "kind": "hole localised at the defect"}], "formation_energy_with_fermi_level_at_valence_band_top_eV": {"+1": 3.8, "0": 3.37, "-1": 4.51}, "formation_energy_with_fermi_level_in_mid_gap_eV": 1.78, "growth_for_these_energies": {"favours_the_defect": "most", "chemical_potentials_from_elements_at_0_K_eV": {"Cl": -3.21}, "in_equilibrium_with": ["elemental C", "N₂ gas at 1000 K and 1 bar", "solid SrCl₂ from the Materials Project"]}, "opposite_growth": {"chemical_potentials_from_elements_at_0_K_eV": {"Cl": -4.22}, "in_equilibrium_with": ["solid SrCN₂ from the Materials Project", "solid Sr₃C₃Cl₂ (structure by analogy)", "solid Sr₂NCl from the Materials Project"], "adds_to_formation_energy_eV": 1.0}, "unpaired_electrons": {"0": 1, "-1": 0}, "capture_of_a_carrier": {"charge_before": 0, "captures": "electron", "zero_phonon_line_eV": 4.32, "relaxation_energy_eV": 0.87, "mean_phonon_energy_meV": 54, "huang_rhys_factor": 16.3, "classical_barrier_to_nonradiative_capture_eV": 3.39, "emission_peak_if_radiative_eV": 3.44, "emission_width_at_300_K_eV": 0.58}}, "structure": {"cell": {"a": 9.655, "b": 4.267, "c": 7.275, "beta": 97.98}, "sites": [["Sr", "4i", 0.3179, 0, 0.2284], ["C", "2a", 0, 0, 0], ["N", "4i", 0.1151, 0, 0.946], ["Cl", "4i", 0.37, 0, 0.6488]], "relaxed_in": "r²SCAN", "starting_structure": "a measured one from the Crystallography Open Database"}, "ground_state": {"method": "r²SCAN", "program": "our DFT code", "energy_above_hull_meV_per_atom": 0, "magnetic_order": "none"}, "notes_on_the_results": {"notes": ["Aligned by the mean electrostatic potential, HSE06's valence-band top lies 0.54 eV below r²SCAN's, and its conduction-band bottom 0.16 eV above r²SCAN's, whose gap is 4.76 eV with the supercell's settings. Unless it is said below, a deep level stays put while those edges move, so its depth changes by that edge's shift.", "The formation energies and levels are from single points in our DFT code with r²SCAN, at the same k-point, on the structures that VASP relaxed: the perfect cell's and the defect's at charges of +1, 0 and −1, and also as the trapped hole distorts it. The elements' energies are our DFT code's too, as the chemical potentials are. The structures, the spins, the orbitals that decide which states count and the relaxation that follows a capture are VASP's. So are r²SCAN's own gap and band edges above, and the energy by which the perfect crystal traps a carrier, which therefore compares only roughly with the energies here.", "At the level (0/−1) the hole is localised on and around one N (one with 1 C and 3 Sr neighbours). Its energy is taken from the orbital that it empties, in the distorted cell with that orbital filled, since r²SCAN would spread it out, and moves with the valence-band top from r²SCAN to HSE06. It isn't known whether the defect can turn positive, since no starting structure put a second hole into the first one's distortion.", "At a charge of −1, it has 5 Sr at 3.09 to 3.74 Å, 6 Cl at 3.11 to 3.63 Å, 2 N at 3.36 Å and 2 C at 3.70 Å. At a charge of 0 the defect has the localised hole. 45% of its orbital is on one N, with 36% on another N and 10% on one Cl nearby. The first N's bond to C, of 1.23 Å, hardly changes, and its 3 bonds to Sr, of 2.58 to 2.63 Å, lengthen by between 0.09 and 0.18 Å. Farther out, one Cl at 3.35 Å moves most, by 0.24 Å inwards.", "At a charge of +1 it or the atoms near it can rearrange, but the best such structure that was found misses being stable by 0.43 eV where it comes nearest: it has 1 N at 1.78 Å.", "From its element at 0 K, whatever else that would form, it costs 3.21 eV less.", "At a charge of 0 the defect can capture an electron from the conduction-band bottom, which frees 4.32 eV. The atoms then move, by 3.5 amu^½ Å in mass-weighted distance, and give 0.87 eV to phonons, so the emission peaks at 3.44 eV. Of that relaxation, 0.35 eV is the correction for the cell's size, mostly for the ions' polarisation beyond it. The motion and its forces are only those within the cell. By the forces that set off that motion, the phonons' mean energy is 54 meV, and so the Huang–Rhys factor is 16. That makes the band 0.51 eV wide at half its height in the cold, and 0.58 eV at 300 K. The two states' parabolas cross 3.4 eV up, which is the classical barrier to capture without light. Any error in HSE06's gap passes into these energies. Stiff modes rule the phonons' mean energy, so the Huang–Rhys factor is a lower bound. The electron is taken from its band's edge, though by this method it first traps itself in this crystal, by 0.72 eV, which would lower the zero-phonon line by as much. In our tests in GaN, this method's emission peaks were 0.15 to 0.9 eV too low.", "By this method a hole also traps itself in the perfect crystal, by 0.67 eV, so no more than the rest of its depth binds it to the defect.", "Cl₂ and N₂ are taken as no richer than at 1000 K and 1 bar, and all else is at 0 K. With the Fermi level less than 0.95 eV below the conduction-band bottom its energy is below zero, so it would form until it had pushed the Fermi level back."]}, "run_times": {"this_property": ["Our DFT code, r²SCAN single point (7 atoms, 72 k-points): 5 s on 4 vCPUs (AMD EPYC).", "Our DFT code, HSE06 single point with band energies (7 atoms, 36 k-points, bands at 3 k-points): 30 s on 16 vCPUs (Intel Xeon).", "Our DFT code, r²SCAN single point with band energies (7 atoms, 162 k-points, bands at 4 k-points): 5 s on 4 vCPUs (AMD EPYC).", "Our DFT code, r²SCAN DFPT Γ-point phonons, permittivity and Born charges with their ground state (7 atoms, 72 k-points, further k-points of its own for the field's response): 8 s on 16 vCPUs (AMD EPYC).", "pydefect, finite-size charge corrections, 19 runs: 2 to 4 s each on 4 vCPUs, summing to 49 s.", "Our DFT code, r²SCAN single point, 5 runs (1 k-point): from 23 s (57 atoms, charged cell) to 74 s (57 atoms, spin-polarised) on 4 vCPUs (Intel Xeon), summing to 3.4 min.", "Our DFT code, r²SCAN single point with band energies (7 atoms, 162 k-points, bands at 18 k-points): 11 s on 4 vCPUs (Intel Xeon).", "Its runs, timed or not, include those on the perfect crystal, and any on an element, but not those behind its hull of competing phases."]}}